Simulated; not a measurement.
{"property": "core-level binding energies and their shifts (XPS)", "surface": "hydroxylated anatase TiO₂(001), with 4.7 terminal OH per nm²", "species": "Ti(NMe2)4 (tetrakis(dimethylamido)titanium), after a reaction on the surface. It has become C8H25N4Ti (with H from the slab, bonded to the surface's O). Within the slab 1 O–H bond opened.", "structure_from": "r²SCAN+rVV10 in our DFT code relaxed it, after a search with a learned potential. That search was for the whole adsorbate and met this product on the way, so other products may lie lower, and the barrier to it wasn't calculated. In that functional it lies at -2.12 eV from the clean slab and the free adsorbate.", "series": ["Core levels of the products of the adsorption of compounds of Ti on hydroxylated anatase TiO₂(001), with 4.7 terminal OH per nm², changing the ligands", "Core levels of the products of the adsorption of the compounds M(NMe2)4 on hydroxylated anatase TiO₂(001), with 4.7 terminal OH per nm², changing the central atom M", "Core levels of the products of the adsorption of Ti(NMe2)4 on hydroxylated crystalline oxides, changing the oxide"], "slab": "The slab was cut from the bulk crystal, with 4 trilayers, of which the lowest 2 are held. Split water has opened every third row of its Ti–O–Ti bridges, at places that were sought with the learned potential PET-MAD and ranked in r²SCAN+rVV10. Its back has the same ending, which is held too. Here its cell has 36 H, 78 O, 37 Ti, 8 C and 4 N in all, on 1.28 nm², which makes 0.78 of the added species per nm². The spacing of the opened rows is this cell's, and the slab leaves out the real clean face's reconstruction. One OH in six gives no hydrogen bond.", "definition": "A binding energy is the energy that takes one electron out of that atom's core shell, with the other electrons relaxed and the nuclei held, as in the main line of an X-ray photoelectron spectrum (XPS). It counts from the clean face's vacuum level, with the substrate's own lines held where they are on the clean face, as spectra are aligned in practice. A measured spectrum counts from the sample's Fermi level, and so lies several eV lower, so it's the distances between the lines here, the substrate's included, that compare with one. A shift is this line less the other, so that a positive one is a higher binding energy. Its initial-state part is the change in the depth of the shell's Kohn–Sham level without a hole, and its final-state part is the rest, which is negative where the hole is better screened. Satellites, multiplets and vibrations are left out.", "method": "Plane-wave PAW DFT in VASP 6.6.1, in r²SCAN, HSE06 and PBEsol, all on that one structure, with a cutoff of 450 eV, real-space projectors, Gaussian smearing of 0.05 eV, a shifted 2×2 mesh, and the Coulomb kernel cut off across the vacuum. The PAW files are H, O, Ti_sv, C and N_GW. Each energy is the difference of two self-consistent total energies, with and without the hole (ΔSCF). The hole is spherical and has no spin, and the rest of the core is frozen. The runs have no spin. The electron leaves the slab. Our own classical correction turns the thin slab, with a hole in every cell, into a thick solid with one hole. It treats the hole as a charge in a layered dielectric (after Komsa and Pasquarello, Phys. Rev. Lett. 110, 095505, 2013), whose permittivity is the slab's own answer to a field in r²SCAN. With a hole the bands' fillings are held, with few or no empty bands, so VASP's warnings of too few bands and of their order are expected. The energy is minimised until a step gains under 3 meV, or for at most 16 steps (twice, if those still gain over 30), in PBEsol from the ground state's orbitals, and then in each other functional from the last one's. That aims at the state which grows out of the ground state, though where the hole pulls an empty level down, electrons can drift into it. HSE06 took one point of that mesh, plus r²SCAN's change from there to the whole mesh. Charges are Bader's, from critic2, and count the hole's own. They're only a rough guide to a shift, since a hole makes its atom's basin swell, and the border between two atoms of one element moves easily. So a species' gain of Bader electrons overstates what the hole draws from the slab, most of all where its atom is bonded to the surface. A bond here is a distance within about 0.4 Å of the sum of two covalent radii.", "scale": "The calculation gives only differences, so each functional is made to match one measured line of each element, which no shift depends on: Ti 2p3/2 at 453.8 eV from the Fermi level in titanium (as given by the X-Ray Data Booklet), with HSE06 made to match r²SCAN on TiCl4 gas instead; N 1s at 405.52 eV in NH3 gas (as given by Jana and Herbert, 2023); C 1s at 290.84 eV in CH4 gas (as given by Wang and Chong, 2025); O 1s at 539.9 eV in H2O gas (as given by Ozaki et al., 2016). ", "known_errors": "Our lab check was on OH, water and small molecules on oxides, half of them on TiO₂. r²SCAN missed 14 measured shifts between two lines of one element in one sample by 0.30 eV on average, or 11% of their mean size (HSE06 by 0.31 eV and PBEsol by 0.29 eV), and by 1.1 at most, and had the right sign in 14 of the 14 of 0.2 eV or more. It missed 4 distances between lines of unlike elements by 0.34 eV on average, or 0.16% (HSE06 by 0.26 eV and PBEsol by 0.53 eV), and by 0.5 at most. That met our own marks. It had no case like this one, with such a species on this sort of substrate, so these values' errors may be larger. A transition metal's own line in a compound is less sure: r²SCAN missed 6 measured shifts of Ti, Cr, Fe and Co between gases by 0.45 eV on average, or 18% (HSE06 by 0.30 eV). The scale of Ti is set in a metallic crystal, and carries over to other materials less well. On such scales r²SCAN's binding energies of gases were off from measurements by -0.1 to +0.1 eV for Sn, -1.2 to -0.3 eV for Ti, -1.1 to -0.3 eV for Cr, +0.3 to +0.4 eV for Fe and +0.2 to +0.9 eV for Co (at most 0.3%), and no other element was tested. A distance between such a line and another element's has that error too, and shifts between like compounds should be surer. On the molecules by which we chose the PAW files, r²SCAN's shifts differed on average from those of all-electron PySCF, whose whole core relaxes, by 0.09 eV for Ti (3%; 3 molecules; 0.10 eV in the final-state part alone), 0.04 eV for N (1%; 8 molecules; 0.02 eV in the final-state part alone), 0.05 eV for C (1%; 10 molecules; 0.03 eV in the final-state part alone) and 0.03 eV for O (2%; 8 molecules; 0.05 eV in the final-state part alone). In tests on a few insulators and semiconductors, a line moved by 0.03 eV on average and 0.16 at most with the holes twice as far apart, at the same coverage (21 holes, in PBEsol); by 0.03 eV on average and 0.10 at most with a thicker slab (9 holes, in PBEsol); by 0.01 eV on average and 0.08 at most with a finer k-mesh (15 holes, in PBEsol); by 0.03 eV on average and 0.13 at most with a cutoff of 600 eV and exact projectors (9 holes, in r²SCAN). Between our thin slabs of one compound, the distance of the substrate's own lines from each other varies by up to about 0.4 eV (0.7 in SrTiO₃). No shift of a surface species from a free molecule was checked against measurements, and such a one also has the error of the face's vacuum level. The lines are for this coverage, and include the field of the species in the other cells. In three PBEsol tests outside metals, a quarter of the coverage moved a line by 0.14 to 0.37 eV, or 14 to 27% of the species' change to the vacuum level. A line also depends on its structure: bonds 0.02 Å shorter moved one molecule's Hf 4f by 0.22 eV.", "substrate": {"about": "Its own lines are of a hole on one atom near the clean slab's middle, which is only 5 Å under its outermost atoms, moved by their initial-state shifts to the mean of that element's atoms there.", "binding_energy_eV": {"Ti 2p3/2": {"r²SCAN": 463.5, "HSE06": 463.84, "PBEsol": 463.03}, "O 1s": {"r²SCAN": 535.65, "HSE06": 535.76, "PBEsol": 535.69}}, "standard_deviation_of_those_atoms'_levels_in_r²SCAN_eV": {"Ti": 0.06, "O": 0.12}, "electronic_permittivity_in_the_slab's_middle_in_r²SCAN": 5.7, "change_of_the_vacuum_level_from_the_clean_face's_in_r²SCAN_eV": -1.45}, "lines": [{"line": "Ti 2p3/2", "atom": "Ti1", "which_is": "Ti in C8H25N4Ti, bonded to 4 N, and to O of the surface", "atoms_like_it_with_itself": 1, "bond_lengths_ang": {"N": [1.86, 1.94, 1.99, 2.21], "surface O": [2.14]}, "height_over_the_clean_face's_outermost_heavy_atom_ang": 2.1, "binding_energy_eV": {"r²SCAN": 461.79, "HSE06": 461.81, "PBEsol": 461.46}, "shifts": [{"from": "the substrate's own line", "eV": {"r²SCAN": -1.71, "HSE06": -2.03, "PBEsol": -1.58}, "initial-state_part_in_r²SCAN_eV": -1.67, "final-state_part_in_r²SCAN_eV": -0.04}, {"from": "free Ti(NMe2)4's Ti bonded to 4 N", "eV": {"r²SCAN": 1.22, "HSE06": 1.24, "PBEsol": 1.15}, "initial-state_part_in_r²SCAN_eV": 2.27, "final-state_part_in_r²SCAN_eV": -1.05}], "in_r²SCAN": {"bader_charge_without_and_with_the_hole_e": [2.07, 1.8], "species'_gain_of_bader_electrons_with_the_hole": 0.18, "correction_for_the_hole's_images_already_included_eV": 3.09}}, {"line": "N 1s", "atom": "N2", "which_is": "N in C8H25N4Ti, bonded to 2 C and Ti", "atoms_like_it_with_itself": 3, "bond_lengths_ang": {"C": [1.46, 1.46], "Ti": [1.99]}, "hydrogen_bonds": ["accepted from O, 1.69 Å from the H"], "height_over_the_clean_face's_outermost_heavy_atom_ang": 2.1, "binding_energy_eV": {"r²SCAN": 403.49, "HSE06": 403.52, "PBEsol": 403.64}, "shifts": [{"from": "free Ti(NMe2)4's N bonded to 2 C and Ti", "eV": {"r²SCAN": 0.66, "HSE06": 0.63, "PBEsol": 0.64}, "initial-state_part_in_r²SCAN_eV": 1.71, "final-state_part_in_r²SCAN_eV": -1.05}], "in_r²SCAN": {"bader_charge_without_and_with_the_hole_e": [-1.23, -1.19], "species'_gain_of_bader_electrons_with_the_hole": 0.15, "range_of_the_like_atoms'_initial-state_shifts_from_this_one_eV": [-0.19, 0.23], "correction_for_the_hole's_images_already_included_eV": 3.04}}, {"line": "C 1s", "atom": "C3", "which_is": "C in C8H25N4Ti, bonded to 3 H and N", "atoms_like_it_with_itself": 8, "bond_lengths_ang": {"H": [1.09, 1.1, 1.1], "N": [1.44]}, "height_over_the_clean_face's_outermost_heavy_atom_ang": 1.8, "binding_energy_eV": {"r²SCAN": 291.27, "HSE06": 291.31, "PBEsol": 291.18}, "shifts": [{"from": "free Ti(NMe2)4's C bonded to 3 H and N (the mean of 8 such atoms, at 290.83 eV in r²SCAN, which lie from 290.77 to 290.88)", "eV": {"r²SCAN": 0.44, "HSE06": 0.46, "PBEsol": 0.38}, "initial-state_part_in_r²SCAN_eV": 1.5, "final-state_part_in_r²SCAN_eV": -1.06}], "in_r²SCAN": {"bader_charge_without_and_with_the_hole_e": [0.33, -0.75], "species'_gain_of_bader_electrons_with_the_hole": 0.08, "range_of_the_like_atoms'_initial-state_shifts_from_this_one_eV": [-0.44, 0.24], "correction_for_the_hole's_images_already_included_eV": 3.0}}, {"line": "N 1s", "atom": "N4", "which_is": "N in C8H25N4Ti, bonded to H, 2 C and Ti", "atoms_like_it_with_itself": 1, "bond_lengths_ang": {"H": [1.03], "C": [1.47, 1.48], "Ti": [2.21]}, "hydrogen_bonds": ["donated to O, 1.95 Å from the H"], "height_over_the_clean_face's_outermost_heavy_atom_ang": 2.1, "binding_energy_eV": {"r²SCAN": 405.59, "HSE06": 405.7, "PBEsol": 405.63}, "shifts": [{"from": "free Ti(NMe2)4's N bonded to 2 C and Ti", "eV": {"r²SCAN": 2.75, "HSE06": 2.8, "PBEsol": 2.63}, "initial-state_part_in_r²SCAN_eV": 3.15, "final-state_part_in_r²SCAN_eV": -0.4}], "in_r²SCAN": {"bader_charge_without_and_with_the_hole_e": [-1.22, -1.34], "species'_gain_of_bader_electrons_with_the_hole": 0.11, "correction_for_the_hole's_images_already_included_eV": 3.02}}, {"line": "O 1s", "atom": "O5", "which_is": "surface O bonded to H and Ti, and to Ti of the species", "atoms_like_it_with_itself": 1, "bond_lengths_ang": {"H": [1.07], "Ti": [1.87], "species Ti": [2.14]}, "hydrogen_bonds": ["donated to O, 1.39 Å from the H"], "height_over_the_clean_face's_outermost_heavy_atom_ang": 0.1, "binding_energy_eV": {"r²SCAN": 536.31, "HSE06": 536.37, "PBEsol": 536.31}, "shifts": [{"from": "the substrate's own line", "eV": {"r²SCAN": 0.66, "HSE06": 0.61, "PBEsol": 0.62}, "initial-state_part_in_r²SCAN_eV": -0.02, "final-state_part_in_r²SCAN_eV": 0.68}], "in_r²SCAN": {"bader_charge_without_and_with_the_hole_e": [-1.27, -0.79], "correction_for_the_hole's_images_already_included_eV": 2.76}}, {"line": "O 1s", "atom": "O6", "which_is": "surface O bonded to Ti", "atoms_like_it_with_itself": 1, "bond_lengths_ang": {"Ti": [1.69]}, "hydrogen_bonds": ["accepted from O, 1.39 Å from the H"], "height_over_the_clean_face's_outermost_heavy_atom_ang": -0.4, "binding_energy_eV": {"r²SCAN": 535.03, "HSE06": 535.05, "PBEsol": 535.14}, "shifts": [{"from": "the substrate's own line", "eV": {"r²SCAN": -0.62, "HSE06": -0.7, "PBEsol": -0.55}, "initial-state_part_in_r²SCAN_eV": -0.92, "final-state_part_in_r²SCAN_eV": 0.3}], "in_r²SCAN": {"bader_charge_without_and_with_the_hole_e": [-1.06, -0.67], "correction_for_the_hole's_images_already_included_eV": 2.66}}], "agreement_of_the_functionals": {"shifts_whose_sign_they_agree_on": 7, "shifts_whose_sign_they_disagree_on": 0, "their_mean_span": "0.15 eV, or 13% of the shifts' mean size"}, "clean_face's_top_atoms'_binding_energies_in_r²SCAN_eV": ["O bonded to H and Ti, 0.1 Å deep: 536.17", "O bonded to H and Ti, 0.1 Å deep: 536.97", "Ti bonded to 5 O, 1.7 Å deep: 463.21", "O bonded to 2 Ti, 0.9 Å deep: 535.73", "O bonded to 3 Ti, 1.9 Å deep: 535.79", "O bonded to 3 Ti, 3.5 Å deep: 535.63"], "structure": {"about": "In Å, with z along the outward normal. The atoms with lines are numbered, and the rest of the species and the slab's nearest atoms follow.", "cell_ang": [[11.325, 0.0, 0.0], [0.0, 11.325, 0.0], [0.0, 0.0, 27.0]], "atoms": ["Ti1 0.00 0.00 0.00", "N2 1.78 -0.87 0.01", "C3 1.18 2.71 -0.30", "N4 -2.01 -0.91 -0.01", "O5 -0.22 -0.59 -2.04", "O6 -0.25 -3.00 -2.50", "H -2.38 -0.72 -0.95", "C -2.00 -2.39 0.11", "C -2.99 -0.35 0.94", "H -1.69 -2.67 1.12", "H -3.00 -2.79 -0.08", "H -1.31 -2.81 -0.63", "H -3.99 -0.72 0.70", "H -3.00 0.74 0.87", "H -2.72 -0.63 1.95", "C -0.06 -1.08 2.76", "N -0.12 0.11 1.94", "C -0.37 1.26 2.77", "H -1.01 -1.27 3.28", "H 0.17 -1.97 2.16", "H 0.71 -1.00 3.53", "H -0.34 2.18 2.18", "H 0.39 1.35 3.56", "H -1.34 1.20 3.27", "C 1.81 -2.33 -0.08", "C 2.76 -0.41 0.99", "H 1.15 -2.70 -0.86", "H 1.54 -2.80 0.88", "H 2.82 -2.68 -0.33", "H 2.68 0.66 1.15", "H 2.61 -0.90 1.96", "H 3.77 -0.63 0.64", "C -1.24 2.54 -0.41", "N 0.02 1.84 -0.29", "H -2.04 1.87 -0.73", "H -1.54 3.02 0.53", "H -1.18 3.33 -1.17", "H 2.10 2.13 -0.34", "H 1.16 3.36 -1.18", "H 1.20 3.36 0.59", "H -0.23 -1.64 -2.23", "Ti -0.24 -4.22 -3.66", "H 2.66 -0.62 -1.42", "Ti -0.23 0.37 -3.65", "O -3.91 -0.68 -2.16", "H 3.69 -2.19 -2.31", "H -4.08 -1.66 -2.21", "O 3.93 -3.16 -2.42", "O -0.23 2.06 -3.15", "O 3.38 -0.69 -2.14", "O -4.46 -3.18 -2.38", "O -2.18 -4.11 -4.13", "O 1.69 -4.14 -4.14", "O 1.64 0.12 -4.10", "Ti -0.24 3.78 -3.84", "O -0.25 5.35 -2.98", "O -2.11 0.12 -4.09", "O -3.99 2.04 -3.02", "O 3.51 2.05 -3.03", "O 1.65 3.71 -4.19", "O -2.12 3.69 -4.20", "O -0.24 -3.82 -5.65", "H -5.43 -3.16 -2.24", "Ti -4.01 0.35 -3.63"]}, "run_times": ["the ground state of a slab in VASP, in PBEsol and then r²SCAN, with its answer to a field (163 atoms): 1,401 s on 16 vCPUs (AMD EPYC).", "the ground state of a slab in VASP, in PBEsol and then r²SCAN and then HSE06 (163 atoms): 5,947 s on 16 vCPUs (Intel Xeon).", "a core hole of a slab in VASP, in PBEsol and then r²SCAN, 6 runs (163 atoms): 793 to 1,379 s each on 16 vCPUs (AMD EPYC, Intel Xeon).", "a core hole of a slab in VASP, in PBEsol and then r²SCAN and then HSE06, 6 runs (163 atoms): 2,479 to 7,940 s each on 16 vCPUs (AMD EPYC, Intel Xeon)."]}